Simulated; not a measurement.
{"step": "SiHF3* → SiF3* + H*", "face": "Ti₅Si₃(0001)", "about": "Part of a network of reactions for the thermal atomic layer deposition of Ti5Si3 on itself. The slab was cut from the crystal at rev-vdW-DF2's lattice (a = 7.444, c = 5.105 Å), and is 7.7 Å thick, with its lowest 53% of atoms held and Si and Ti outermost. In rev-vdW-DF2 it had the lowest surface energy of 13 endings of 3 low-index faces that aren't polar, each in its smallest cell, at chemical potentials midway between those of the film's equilibria with its two neighbouring solids. It's a magnet in rev-vdW-DF2, with up to 0.3 μB on an atom, and the learned potentials that proposed its structures take no spin. In rev-vdW-DF2's tests of this slab with Cl, CO and an adatom, a finer k-mesh than the energies' moved an energy of adsorption by up to 0.005 eV (0.2%), and more held layers by 0.08 eV (3.8%), where the percentages are of those energies' mean size. The moments lie in the slab's held underside, and the calculated crystal has none. They vary by a few μB a cell with the method and the k-mesh, at little cost in energy. r²SCAN+rVV10 would make the clean slab a stronger magnet, and 10 meV an atom lower than without spin, but that state isn't used.", "method": "Plane-wave PAW DFT in our DFT code. rev-vdW-DF2 made the structures and vibrations, from starts that learned potentials proposed, and r²SCAN+rVV10, optB88-vdW and RPBE are single points on those structures. optB88-vdW is close kin to rev-vdW-DF2, so their agreement shows little, and RPBE has no dispersion, so it binds large fragments too weakly. A star marks what is adsorbed. Each fragment is alone in its cell on a clean face, where a film that grows is crowded and rough. Energies are electronic, with no zero-point energy unless they say so. The slab is Ti54Si36, with its lowest 48 atoms held, in a cell of 1.44 nm² by 25 Å, with a dipole correction. Its k-mesh is 2×2 shifted for structures and 3×3 shifted for energies, which are extrapolated from a Gaussian smearing of 0.2 eV. Each energy had a search for lower electronic states. rev-vdW-DF2's also tested for a magnet, and the other methods have spin only where it found one. Wavenumbers are with the slab held still, so by the reduced mass the stretch of a bond to one of its atoms is too low, by up to about half where that atom is much the lighter. Reactants and products are each at their lowest found, and apart, from runs that aren't among those timed here. For a metal complex that any cycle doses, a whole silane, H2, O2, O3 and N2O, that is only among the forms in which it lands from the gas. Free molecules and solids were relaxed in rev-vdW-DF2 too, in cells and meshes of their own, and each method has one cutoff for them and the slab. Atoms count as bonded within 1.22 times the sum of their covalent radii plus 0.1 Å, and hollows of different stacking aren't told apart.", "search": "The learned potential PET-MAD began 18 scans and 40 guesses with the bonds half made, and refined the lowest, which it also tried at 24 other places. Another learned potential climbed from 32 copies of the lowest tops. DFT tried 2 of the lowest paths, and a lower one may exist. Moves between sites and conformers are taken to be faster than the step. One calculator jumped between all these structures, which is the likely cause of any warning on its trajectory's energy.", "known_errors": ["Against 15 barriers of small molecules on Ru, Rh, Ir and NiAl, derived from measurements (three are those of functionals that match molecular beams, one of them RPBE), the mean absolute error was 0.41 eV (46% of the mean size) in rev-vdW-DF2, 0.50 (55%) in r²SCAN+rVV10, 0.35 (39%) in optB88-vdW and 0.16 (18%) in RPBE. On average rev-vdW-DF2 put the 7 from the gas 0.56 eV (77%) too low, the 5 splittings on the surface 0.29 eV (31%) too low and the 3 recombinations 0.28 eV (22%) too high. In rev-vdW-DF2, 29 differences between them of over 0.2 eV (0.87 on average) were 58% off, and 86% had the right sign. So rev-vdW-DF2 missed our pass mark (0.2 eV and 25%, with differences under 50% off and 85% right in sign). RPBE met it. Trends between faces are barely tested. No measured case had a halogen, a precursor or a large ligand, or was on Mo or a silicide.", "A random 162 steps were searched again on PET-MAD alone, about three times as hard and from another seed. In rev-vdW-DF2 its top was over 0.1 eV lower (about 14% of a typical barrier) in 24, and that much higher in 11. Only 10 of the lower ones were converged saddles that lead to the products, and those were at most 0.5 eV lower.", "As a test of the program alone, VASP made r²SCAN+rVV10 single points on the same structures for 1099 steps of smaller fragments without spin. Its barriers differed from our DFT code's by a mean 0.004 eV (0.6% of their mean size), and by at most 0.03."], "outcome": "The top is a saddle that was converged on DFT's forces, with a negative curvature along its mode. DFT relaxations from its two sides gave the structures before and after it. Those could stop at 0.05 eV/Å, so either may be a shelf and no true minimum.", "top_above_the_reactants_eV": {"rev-vdW-DF2": 0.33, "r²SCAN+rVV10": 0.43, "optB88-vdW": 0.32, "RPBE": 0.29, "range": "0.14 eV, 41% of their mean size (0.11 eV without RPBE)"}, "top_above_the_free_molecule_eV": {"rev-vdW-DF2": -1.56, "r²SCAN+rVV10": -1.67, "optB88-vdW": -1.54, "RPBE": -0.75, "range": "0.92 eV, 67% of their mean size (0.13 eV without RPBE)", "signs": "agree"}, "reaction_energy_eV": {"rev-vdW-DF2": -1.03, "r²SCAN+rVV10": -1.05, "optB88-vdW": -1.03, "RPBE": -1.01, "range": "0.04 eV, 4% of their mean size (0.02 eV without RPBE)", "signs": "agree"}, "rates": {"about": "By transition-state theory, at kT/h over the highest in free energy of the top and the two sides, with no tunnelling, diffusion or count of equivalent paths. Where two fragments meet, a constant is per site, and is to be multiplied by both coverages. The adsorbate's atoms vibrate harmonically on a rigid slab, with imaginary modes and those under 50 cm⁻¹ raised to that, which understates the entropy of what is loosely bound.", "°C": [200, 300, 400], "forward": {"rev-vdW-DF2_zero_point_change_to_the_top_eV": -0.09, "rev-vdW-DF2_prefactor_over_the_top_at_300_°C_per_s": "1.4e+13", "log10_rate_constant_per_s": {"rev-vdW-DF2": [10.5, 11.0, 11.4], "r²SCAN+rVV10": [9.4, 10.1, 10.6], "optB88-vdW": [10.6, 11.1, 11.5], "RPBE": [10.9, 11.3, 11.7], "range": [1.5, 1.2, 1.1], "range_without_RPBE": [1.2, 1.0, 0.9]}}, "backward": {"rev-vdW-DF2_zero_point_change_to_the_top_eV": -0.07, "rev-vdW-DF2_prefactor_over_the_top_at_300_°C_per_s": "5.4e+12", "log10_rate_constant_per_s": {"rev-vdW-DF2": [-1.1, 1.3, 3.1], "r²SCAN+rVV10": [-2.4, 0.3, 2.2], "optB88-vdW": [-1.0, 1.5, 3.2], "RPBE": [-0.5, 1.9, 3.5], "range": [1.9, 1.6, 1.3], "range_without_RPBE": [1.4, 1.2, 1.0]}}, "from_the_gas": {"about": "Of an ideal gas that is trapped at every collision, and then either leaves or takes this step, on 15 sites a nm².", "collisions_per_site_and_s_at_10_Pa": [8700.0, 7900.0, 7300.0], "log10_chance_per_collision": {"rev-vdW-DF2": [0.0, 0.0, 0.0], "r²SCAN+rVV10": [0.0, 0.0, 0.0], "optB88-vdW": [0.0, 0.0, 0.0], "RPBE": [0.0, 0.0, 0.0], "range": [0.0, 0.0, 0.0], "range_without_RPBE": [0.0, 0.0, 0.0]}}}, "in_rev-vdW-DF2": {"apart": {"SiHF3*": "F to 1 Ti (×2); Si to 3 Ti; H to 1 Ti", "SiF3*": "Si to 3 Ti; F to 1 Ti (×2)", "H*": "H to 3 Ti"}, "along_the_path": {"before": {"eV_against_the_top_on_the_structures_mesh": -0.3, "parting_Si2–H3_Å": 1.68, "bonded": "F to 1 Ti (×2); Si to 3 Ti; H to 1 Ti"}, "top": {"eV_against_the_top_on_the_structures_mesh": 0.0, "parting_Si2–H3_Å": 2.49, "bonded": "F to 1 Ti (×2); Si to 3 Ti; H to 1 Ti"}, "after": {"eV_against_the_top_on_the_structures_mesh": 0.0, "parting_Si2–H3_Å": 2.65, "bonded": "F to 1 Ti (×2); Si to 3 Ti; H to 1 Si and 1 Ti"}}, "at_the_top": {"bonds_to_the_slab_Å": {"F1–Ti(s)": [2.15], "Si2–Ti(s)": [2.52, 2.84, 2.84], "H3–Ti(s)": [1.82], "F4–Ti(s)": [2.15]}, "own_bonds_Å": {"F1–Si2": 1.73, "Si2–F4": 1.73, "Si2–F5": 1.6}, "bader_charge_e": -1.27, "bader_charges_e": {"F1": -0.86, "Si2": 1.7, "H3": -0.41, "F4": -0.86, "F5": -0.84}, "work_function_eV": {"clean": 4.54, "with_it": 5.0}, "d_band_centre_of_the_bonded_atoms_when_clean_eV": 0.95, "moment_of_the_cell_μB": {"clean": 2.07, "with_it": 3.44}, "largest_move_of_a_slab_atom_Å": 0.23, "wavenumbers_cm-1": "327i 81 109 135 166 209 229 255 324 424 485 567 574 855 1385", "structure_Å": "F1 0.00 0.00 2.08; Si2 -1.63 -0.53 1.86; H3 -3.72 0.68 1.28; F4 -1.28 -2.21 2.08; F5 -2.15 -0.23 3.35; Ti(s) 0.33 0.23 -0.04; Ti(s) -1.31 -2.61 -0.04; Ti(s) -2.84 0.17 -0.23"}}, "doubts": ["Some of these results are doubtful; see the notes after them."], "notes_on_the_results": {"doubts": ["SiHF3* has no spin in r²SCAN+rVV10, which would make the slab a stronger magnet. Its energy includes rev-vdW-DF2's change with spin less the clean slab's, of -0.01 eV.", "SiHF3* had the program's warning on its electronic state: unconfirmed state.", "SiF3* has no spin in r²SCAN+rVV10, which would make the slab a stronger magnet. Its energy includes rev-vdW-DF2's change with spin less the clean slab's, of -0.02 eV.", "SiF3* had the program's warning on its electronic state: unconfirmed state.", "H* has no spin in r²SCAN+rVV10, which would make the slab a stronger magnet. Its energy includes rev-vdW-DF2's change with spin less the clean slab's, of -0.03 eV.", "H* had the program's warning on its electronic state: changed order, unconfirmed state.", "The top has no spin in r²SCAN+rVV10, which would make the slab a stronger magnet. Its energy includes rev-vdW-DF2's change with spin less the clean slab's, of -0.04 eV.", "The top had the program's warning on its electronic state: unconfirmed state.", "On PET-MAD the molecule broke as it landed in 15 of 112 tries, so it probably also has a faster way to split than this one."]}, "run_times": ["a search for a fragment's poses with the learned potential PET-MAD (95 atoms): 787 s on 16 vCPUs (Intel Xeon).", "a search for a step's saddles with the learned potential PET-MAD (95 atoms): 1,343 s on 16 vCPUs (AMD EPYC).", "rev-vdW-DF2 search for a saddle and its ends in our DFT code, with the learned potential PET-MAD choosing the steps, 2 runs (95 atoms): 1,048 to 2,962 s each on 16 vCPUs (AMD EPYC, Intel Xeon).", "rev-vdW-DF2 relaxation of a slab in our DFT code (90 atoms): 360 s on 16 vCPUs (AMD EPYC).", "rev-vdW-DF2 single point on a slab in our DFT code, with a search for lower electronic states, 5 runs (90 to 95 atoms): 38 to 9,352 s each on 16 vCPUs (AMD EPYC, Intel Xeon).", "r²SCAN+rVV10 single point on a slab in our DFT code, with a search for lower electronic states, 2 runs (90 to 95 atoms): 334 to 426 s each on 16 vCPUs (Intel Xeon).", "optB88-vdW single point on a slab in our DFT code, with a search for lower electronic states, 2 runs (90 to 95 atoms): 889 to 2,095 s each on 16 vCPUs (AMD EPYC, Intel Xeon).", "RPBE single point on a slab in our DFT code, with a search for lower electronic states, 2 runs (90 to 95 atoms): 1,175 to 2,135 s each on 16 vCPUs (AMD EPYC, Intel Xeon).", "searches for saddles and their ends with a learned potential, and not DFT (95 atoms): 10 s on one shared H100.", "rev-vdW-DF2 force constants of an adsorbate by finite differences in our DFT code (95 atoms): 1,241 s on 16 vCPUs (AMD EPYC)."]}